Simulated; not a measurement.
{"formula": "La2CoIrO6", "space_group": "P2_1/c", "property": "band gap", "method": {"name": "HSE06, without phonons or spin–orbit coupling", "program": "dft", "known_error": "In our tests on 44 magnetic insulators of 3d metals, HSE06 missed the measured gap, mostly an edge of absorption, by 0.7 eV on average, and was usually too wide."}, "notes": ["The least direct gap is taken within one spin.", "HSE06's band edges were sought on its k-mesh, at points where the ground state's bands lie at or near their edges, and where its own levels pointed to a narrower gap. So a place that symmetry doesn't fix is usually taken from those bands, and is only rough.", "HSE06 with spin–orbit coupling isn't set up here for magnets.", "Spin–orbit coupling, which is left out, may change this gap.", "An atomic sphere holds only a third to three quarters of a 4d or 5d ion's spin.", "Coordinates of k are in the reciprocal axes of the conventional cell.", "The remaining notes are on the crystal's structure and ground state.", "The ground state's two gaps alone don't show whether spin–orbit coupling has inverted the bands.", "The magnetic orders were compared without spin–orbit coupling, which is strong on Ir, and can change which is lowest.", "r²SCAN+U can choose the wrong magnetic order, or give one to a crystal that really has none."], "caution": "Some of these results are doubtful; see the notes after them.", "structure": {"cell": {"a": 5.503, "b": 5.816, "c": 9.534, "beta": 124.43}, "sites": [["La", "4e", 0.231, 0.0554, 0.7475], ["Co", "2a", 0, 0, 0], ["Ir", "2d", 0.5, 0, 0.5], ["O", "4e", 0.1558, 0.2024, 0.4516], ["O", "4e", 0.2677, 0.7074, 0.4576], ["O", "4e", 0.3365, 0.0233, 0.253]], "relaxed_in": "r²SCAN+U (U = 2.3 eV on Co)", "starting_structure": "a calculated one from the Materials Project"}, "values": {"band_gap_eV": 1.38, "gap_type": "indirect", "valence_top_at": "zone-boundary point k = (0.5, 0.5, −0.5)", "conduction_bottom_at": "zone-boundary point k = (0.5, 0, 0)", "least_direct_gap_eV": 1.45, "least_direct_gap_at": "near k = (0.5, 0.14, 0)", "band_gap_with_spin_orbit_eV": null, "sizes_of_the_largest_moments_within_atomic_spheres_μB": {"Co": 2.62, "Ir": 0.53, "O": 0.12}}, "measured": ["Measured: band gap 0.26 eV (thermal activation of resistivity)."], "ground_state": {"method": "r²SCAN+U", "program": "dft", "energy_above_hull_meV_per_atom": 0, "band_gap_eV": 0.2, "band_gap_with_spin_orbit_eV": 0.2, "magnetic_order": "ferromagnetic"}, "notes_on_the_results": {"notes": ["Both edges belong to the minority spin.", "HSE06 can hold up moments and open a false gap in a compound of a 4d or 5d metal that is really a metal, as many ruthenates and molybdates are."]}, "run_times": {"this_property": ["HSE06 single point with band energies, 3 runs (20 atoms, 36 k-points, spin-polarised): from 6.5 min (bands at 8 k-points) to 22 min (bands at 10 k-points) on 16 vCPUs (AMD EPYC), summing to 37 min."]}}